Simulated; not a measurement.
{"subject": "Diffusion of one Cu adatom on bare InP(110)", "series": ["Adatoms on bare InP(110), in which the adatom changes", "Cu adatoms on bare faces of compounds and semiconductors, in which the substrate changes"], "substrate": "The cell has In₃₀P₃₀ and one adatom, in 12.49 × 11.77 Å at 90°, and is 24.3 Å high. The slab was cut from the bulk crystal, with 5 atomic layers and a bare, relaxed back. The lowest 2 are held. Its lattice constants are r²SCAN+rVV10's. The clean slab was relaxed in each semilocal method, also from one random shake, which found nothing lower by over 0.02 eV.", "method": {"r²SCAN+rVV10": "Plane-wave PAW in the DFT code, with a cutoff of 450 eV (the middle of a smooth one), 2 × 2 k-points shifted off Γ, Gaussian smearing of 0.01 eV extrapolated to zero, and a dipole correction. Spin is collinear, with a free moment. Each site and saddle is converged to 0.03 eV/Å on DFT's own forces, and each saddle's DFT curvature along its path is negative or nearly zero, unless a doubt says otherwise. Forces had an SCF tolerance of 1e-6 eV an atom, which is looser than the default. Each energy had the default, and the program's search for lower electronic states.", "rev-vdW-DF2": "Converged in the same way in the same cell, with a cutoff of 420 eV. Its points began at r²SCAN+rVV10's, and it had no search of its own for other sites or paths.", "PBEsol": "Converged in the same way in the same cell, with a cutoff of 420 eV. Its points began at r²SCAN+rVV10's, and it had no search of its own for other sites or paths.", "HSE06+D3(BJ)": "Single points on r²SCAN+rVV10's structures, at 420 eV, with the search for lower electronic states. D3 has its published weights, under which its coefficients can jump along a path, so the barriers are HSE06's without it. Only each route's highest saddle was repeated.", "search": "The learned potential PET-MAD-S v1.6.0, corrected to this case's 151 r²SCAN+rVV10 points, proposed the structures. From 17 unlike places it found 6 sites and traced 11 paths between sites. Exchange with the surface's atoms isn't covered. Every energy here is DFT's, but which sites a saddle joins, and the stability of each point in other directions, rest on that corrected potential. Its last rounds also let routes stop at minima beneath the surface that lie above the lowest site, and those then count among its sites.", "left_out": "The energies have no zero-point or thermal part, and no spin–orbit coupling. The cell is neutral, and the surface has no defects but those named."}, "known_errors": ["Against 87 measured barriers on flat faces, mostly of metals, r²SCAN+rVV10's median error is 26% (0.08 eV), more often too high than too low, which misses our mark of 20%. Between cases that share an adatom or a substrate and differ by over 0.1 eV, it has the right order in 169 of 186 pairs, with a mean error of 47% of the mean difference. The measurements have errors too, and those of different laboratories sometimes differ severalfold. Only 9 of them aren't on metals (Ge(001), Si(001), TiO2(110), graphene), and there the median error is 31% (0.09 eV), or 26% in PBEsol.", "Against 26 measured adsorption energies of metal atoms, nearly all on metals, r²SCAN+rVV10's median error is 26% (0.53 eV; always guessing the measured median gives 15%), and it binds too strongly in 21. That misses our mark of 10%.", "A harder search from other starts, begun on another potential, was made for 19 random cases of this sort (4 slower ones, on the less symmetric faces above all, had not ended, and may do worse). It changed 1 of 18 barriers by over 0.03 eV (+0.12 eV), and 3 more had a value in only one of the searches. Rearranged structures are only met by chance, and it met one over 0.1 eV below the usual search's lowest in 4 of those cases. In one its lowest site was 0.1 eV (3%) lower.", "Thicker or wider slabs of this sort weren't tried with an adatom."], "meanings": "An adsorption energy is from the clean slab and the free atom, and is negative where the atom binds. A barrier for hopping is the highest saddle on the lowest route that was found from the adatom's lowest site to a copy of it, less that site's energy. A structure counts as rearranged, and not as a site, if an atom of the slab has left its place, or if the adatom lies over 2 Å below where it would touch the slab from above (by covalent radii).", "doubts": ["Some of these results are doubtful; see the notes after them."], "energies_eV": {"adsorption energy": {"r²SCAN+rVV10": -2.617, "rev-vdW-DF2": -2.22, "PBEsol": -2.638, "HSE06+D3(BJ)": -2.173}, "adsorption energy in the rearranged structure": {"r²SCAN+rVV10": -2.938}}, "not_found": ["The barrier for hopping in the easiest direction isn't given in r²SCAN+rVV10, as its route runs through a well that lies under the site.", "The barrier for hopping in the easiest direction isn't given in rev-vdW-DF2, as its route runs through a well that lies under the site.", "The barrier for hopping in the easiest direction isn't given in PBEsol, as its route runs through a well that lies under the site.", "The barrier for hopping in the easiest direction isn't given in HSE06, as its route runs through a well that lies under the site.", "r²SCAN+rVV10 has no barrier for hopping in any other direction, as the paths that were tried lead down into a rearranged structure."], "agreement_between_methods": ["The adsorption energy spans 0.465 eV among these 4 methods, or 19% of their mean size.", "They agree on the sign of each energy that more than one of them gives."], "sites_and_saddles_in_r²SCAN+rVV10": {"lowest site": {"nearest_neighbours_A": "1 P at 2.27, 1 P at 2.38, 1 In at 2.60, 1 In at 2.68", "height_over_the_clean_slab's_outermost_atom_A": -0.2, "most_displaced_atom_of_the_slab": "In, by 0.53 Å", "adatom's_Bader_charge_e": 0.16, "adatom's_Hirshfeld_moment_muB": 0.2, "cell's_moment_muB": 1.0, "highest_filled_and_lowest_empty_level_at_the_sampled_k_points_from_the_vacuum_eV": {"r²SCAN+rVV10": [-4.71, -4.12], "HSE06+D3(BJ)": [-4.77, -3.86]}, "atoms_around_the_adatom_A": "Cu 0.00 0.00 0.00; P 1.18 -1.93 0.13; P -0.78 0.82 -2.09; In -0.78 2.48 0.04; In 1.32 -0.67 -2.23; In -0.90 -3.23 -0.47; P -2.90 -1.90 0.20; In -2.86 -0.65 -2.06; P 3.37 0.83 -2.10; P 1.29 3.98 0.25"}, "saddle of the hop in the easiest direction, whose barrier isn't given": {"energy_over_the_lowest_site_eV": 0.366, "nearest_neighbours_A": "1 P at 2.47, 1 In at 2.57, 1 P at 2.63, 1 P at 2.65, 1 In at 2.73, 1 In at 2.84", "height_over_the_clean_slab's_outermost_atom_A": -0.43, "most_displaced_atom_of_the_slab": "In, by 0.86 Å", "adatom's_Bader_charge_e": 0.26, "adatom's_Hirshfeld_moment_muB": 0.09, "cell's_moment_muB": 1.0, "highest_filled_and_lowest_empty_level_at_the_sampled_k_points_from_the_vacuum_eV": {"r²SCAN+rVV10": [-4.58, -3.95], "HSE06+D3(BJ)": [-4.64, -3.74]}, "adatom's_rough_share_of_the_motion_along_the_path": 0.7, "atoms_around_the_adatom_A": "Cu 0.00 0.00 0.00; P 0.16 2.42 0.47; In -2.25 1.19 0.37; P 0.23 -2.60 0.29; P -1.83 -0.18 -1.90; In 0.23 -1.69 -2.13; In 2.40 1.51 -0.21; P 2.36 -0.26 -2.01"}, "other site 1, beneath the surface": {"energy_over_the_lowest_site_eV": 0.253, "place": "beneath the surface", "nearest_neighbours_A": "1 P at 2.40, 2 P at 2.43, 2 In at 2.63, 1 In at 2.73", "height_over_the_clean_slab's_outermost_atom_A": -1.44, "most_displaced_atom_of_the_slab": "P, by 0.25 Å", "adatom's_Bader_charge_e": 0.21, "adatom's_Hirshfeld_moment_muB": 0.01, "cell's_moment_muB": 1.0, "highest_filled_and_lowest_empty_level_at_the_sampled_k_points_from_the_vacuum_eV": {"r²SCAN+rVV10": [-3.88, -3.75]}, "atoms_around_the_adatom_A": "Cu 0.00 0.00 0.00; P 0.00 1.99 1.34; P 2.06 -0.93 -0.89; P -2.06 -0.93 -0.89; In 2.31 1.00 0.78; In -2.31 1.00 0.78; In 0.00 -2.61 -0.78; In 0.00 3.44 -0.80; P 0.00 2.06 -2.96; In 2.09 0.59 -2.96; In -2.09 0.59 -2.96; P 0.00 -3.72 1.50"}, "other site 2": {"energy_over_the_lowest_site_eV": 0.339, "nearest_neighbours_A": "1 P at 2.41, 1 P at 2.50, 1 In at 2.60, 2 In at 2.90", "height_over_the_clean_slab's_outermost_atom_A": -0.01, "most_displaced_atom_of_the_slab": "In, by 0.75 Å", "adatom's_Bader_charge_e": 0.23, "adatom's_Hirshfeld_moment_muB": 0.1, "cell's_moment_muB": 1.0, "highest_filled_and_lowest_empty_level_at_the_sampled_k_points_from_the_vacuum_eV": {"r²SCAN+rVV10": [-4.47, -3.95]}, "atoms_around_the_adatom_A": "Cu 0.00 0.00 0.00; P 0.14 -2.40 -0.09; P 0.09 2.50 0.11; In -2.25 1.28 -0.24; In 0.10 -1.45 -2.51; In 2.32 1.63 -0.64; P -2.01 -0.04 -2.45; P 2.27 -0.10 -2.46"}, "rearranged structure": {"energy_over_the_lowest_site_eV": -0.32, "nearest_neighbours_A": "1 P at 2.23, 1 P at 2.25, 1 P at 2.27, 1 In at 2.79", "height_over_the_clean_slab's_outermost_atom_A": -0.72, "most_displaced_atom_of_the_slab": "In, by 2.82 Å, with its neighbours 1 Cu at 2.79 Å", "adatom's_Bader_charge_e": 0.23, "adatom's_Hirshfeld_moment_muB": 0.18, "cell's_moment_muB": 1.0, "highest_filled_and_lowest_empty_level_at_the_sampled_k_points_from_the_vacuum_eV": {"r²SCAN+rVV10": [-4.94, -4.36]}, "atoms_around_the_adatom_A": "Cu 0.00 0.00 0.00; P -2.01 0.87 0.44; P 1.85 1.08 0.69; P -0.13 -1.68 -1.52; In -0.02 -2.33 1.53; In 1.94 2.46 -1.42; In -2.18 2.51 -1.50; In -0.12 -0.31 -3.66; In 4.03 0.08 0.09; In 1.92 -3.21 -1.61; In -2.16 -3.22 -1.60"}}, "clean_surface": {"band_edges_on_a_Γ_centred_2x2_mesh_from_the_vacuum_eV": {"r²SCAN+rVV10": [-5.41, -4.07], "HSE06+D3(BJ)": [-5.6, -3.91]}, "the_same_at_the_k_points_of_the_adatom's_runs,_which_can_miss_the_edges": {"r²SCAN+rVV10": [-5.66, -3.79], "HSE06+D3(BJ)": [-5.86, -3.61]}}, "free_atom": {"moment_muB": {"r²SCAN+rVV10": 1.0, "rev-vdW-DF2": 1.0, "PBEsol": 1.0, "HSE06+D3(BJ)": 1.0}}, "notes_on_the_results": {"doubts": ["The search met a structure in which the atom has gone beneath the surface, or displaced or reacted with its atoms, and which is 0.32 eV lower in r²SCAN+rVV10. So any barriers are those of a metastable adatom, and the barrier to that structure, which wasn't calculated, may be lower.", "In r²SCAN+rVV10 a path between sites that is lower than the hop leads down into a rearranged structure, on the corrected potential. It wasn't counted as a hop, so the atom may well sink or react before it hops, and no rates are given."]}, "run_times": ["r²SCAN+rVV10 relaxation of a clean slab (60 atoms): 77 s on 16 vCPUs (AMD EPYC).", "search for sites and paths on the learned potential PET-MAD-S v1.6.0 (61 atoms): 149 s on 8 vCPUs (AMD EPYC).", "r²SCAN+rVV10 single points that steer the search in the DFT code, 25 runs (61 atoms): 50 to 309 s each on 16 vCPUs (AMD EPYC, Intel Xeon).", "search for sites and paths on the learned potential PET-MAD-S v1.6.0, corrected to the DFT points so far, 7 runs (61 atoms): 234 to 792 s each on 8 vCPUs (AMD EPYC, Intel Xeon).", "r²SCAN+rVV10 points that settle a minimum, and its search for lower states, in the DFT code, 7 runs (61 atoms): 229 to 1,052 s each on 16 vCPUs (AMD EPYC, Intel Xeon).", "r²SCAN+rVV10 points that settle a saddle, and its search for lower states, in the DFT code, 10 runs (61 atoms): 191 to 1,052 s each on 16 vCPUs (AMD EPYC, Intel Xeon).", "search for sites and paths on the learned potential PET-MAD-S v1.6.0, corrected to the DFT points so far, 2 runs (61 atoms): 620 to 982 s each on 16 vCPUs (AMD EPYC, Intel Xeon).", "r²SCAN+rVV10 single point of a clean slab, with the search for lower states, in the DFT code (60 atoms): 274 s on 16 vCPUs (Intel Xeon).", "r²SCAN+rVV10 states of a free atom in the DFT code (1 atoms): 31 s on 8 vCPUs (AMD EPYC).", "r²SCAN+rVV10 single point of a clean slab, for its band edges, in the DFT code (60 atoms): 9 s on one H200.", "r²SCAN+rVV10 single points for the adatom's vibrations in the DFT code, 2 runs (61 atoms): 191 to 466 s each on 16 vCPUs (AMD EPYC, Intel Xeon).", "rev-vdW-DF2 relaxation of a clean slab, 2 runs (60 atoms): 17 to 62 s each on 16 vCPUs (AMD EPYC).", "rev-vdW-DF2 single point of a clean slab, with the search for lower states, in the DFT code (60 atoms): 73 s on 16 vCPUs (AMD EPYC).", "rev-vdW-DF2 states of a free atom in the DFT code (1 atoms): 23 s on 8 vCPUs (AMD EPYC).", "rev-vdW-DF2 points that settle a minimum, and its search for lower states, in the DFT code, 2 runs (61 atoms): 266 to 393 s each on 16 vCPUs (AMD EPYC, Intel Xeon).", "rev-vdW-DF2 points that settle a saddle, and its search for lower states, in the DFT code, 2 runs (61 atoms): 372 to 552 s each on 16 vCPUs (Intel Xeon).", "PBEsol relaxation of a clean slab, 2 runs (60 atoms): 11 to 44 s each on 16 vCPUs (AMD EPYC).", "PBEsol single point of a clean slab, with the search for lower states, in the DFT code (60 atoms): 38 s on 16 vCPUs (AMD EPYC).", "PBEsol states of a free atom in the DFT code (1 atoms): 11 s on 8 vCPUs (AMD EPYC).", "PBEsol points that settle a minimum, and its search for lower states, in the DFT code, 2 runs (61 atoms): 204 to 295 s each on 16 vCPUs (Intel Xeon, Intel Xeon 6975P-C).", "PBEsol points that settle a saddle, and its search for lower states, in the DFT code, 2 runs (61 atoms): 181 to 319 s each on 16 vCPUs (AMD EPYC, Intel Xeon).", "HSE06+D3(BJ) single point of a clean slab, with the search for lower states, in the DFT code (60 atoms): 29 s on one H200.", "HSE06+D3(BJ) states of a free atom in the DFT code (1 atoms): 22 s on 8 vCPUs (AMD EPYC).", "HSE06+D3(BJ) single point of a clean slab, for its band edges, in the DFT code (60 atoms): 9 s on one H200.", "HSE06+D3(BJ) single points, with the search for lower states, in the DFT code (61 atoms): 72 s on one H100."]}